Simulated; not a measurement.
{"material": "amorphous Ga₀.₈Ti₀.₂O₁.₁₆N₀.₂₉ on SiGe₃", "family": "amorphous insulators on silicon, germanium and other cubic channels", "design": {"channel": "SiGe3", "host": "Ga", "guest": "Ti", "share": 0.2, "nitrogen": 0.2}, "what": "one periodic stack of amorphous Ga₀.₈Ti₀.₂O₁.₁₆N₀.₂₉ and SiGe₃(001), with two interfaces", "formula": "Ga48Ti12Ge64N20O82Si24", "method": "A stack is periodic, with two abrupt interfaces on SiGe₃(001), and has no native oxide, interlayer, hydrogen or fixed charge. The insulator has just enough extra anions to take the electrons of the faces' cut bonds. The channel is an unstrained, ordered cell of eight atoms, and not a random alloy. The insulator was melted and quenched between the faces by the learned potential PET-MAD, with every mass set to 25 u, under restraints that keep the channel whole, its back bonds free of anions, the anions apart and the film unpolarised. Then r²SCAN relaxed it for up to about eight steps at one k-point, with the channel's inner planes held, and lined up the two sides by the potentials at their atoms. The insulator's edges are medians over 6 cells of the glass alone, which PET-MAD quenched and r²SCAN relaxed. They are from PBE0 with 1/ε∞ of exact exchange, in one snapshot of PET-MAD's zero-point and 300 K vibrations. The channel's edges are HSE06's at r²SCAN's lattice, with the valence edge raised as spin–orbit coupling raises r²SCAN's. The code is our DFT code, but for the channel's lattice and spin–orbit shift and the glass's ε∞, which are VASP's.", "check_against_measurements": {"summary": "This method failed its check, against internal photoemission from one group on 12 channels and photoemission from seven groups on silicon. Between channels, a change in the insulator's conduction edge over the channel's valence edge was 0.68 eV off (root mean square), where 0.5 was allowed and predicting no change gives 0.70. A change of insulator was 0.69 eV off for electrons, against 0.64, and 0.87 for holes, against 0.92. Without silica, both were about twice as far off as predicting no change. Against internal photoemission, the conduction edges of insulators other than silica lay 0.5 eV too low on silicon, on average, and 0.5 eV too high on germanium. Barriers for holes were 0.7 eV too high on average, and Al₂O₃'s and HfO₂'s on silicon 0.9 to 2.3 eV too high. Nine of the alloy channels weren't compared, SiGe among them. The channel's gap, which the barrier for electrons subtracts, is unchecked, as are the density, the permittivity and the bonds.", "properties": {}}, "caveats": ["The potential feels no long-range field, and it sets where the ions near the interface end up, and so the interface's dipole. Melting eight pairs again in r²SCAN moved their mean barriers by up to 0.7 eV, and the standard errors leave that out.", "A stack has a gap if r²SCAN gives it over 0.3 eV at its one k-point. The others are averaged in, and the mean is unsound if they are the majority.", "By our own rule, a cell is partly crystallised if its cations' strongest Bragg peak is over half a perfect crystal's. Glassy ones have 0.15 to 0.4 of it, and some lie between.", "The hybrid's gaps of these glasses can miss those of real films by about 2 eV either way. Silica's is 9.9 eV against a measured 8.9 (Afanas'ev and Stesmans, 2000)."], "this_stack": {"electron_barrier_ev": 0.639, "hole_barrier_ev": 2.832, "r2scan_gap_at_one_k_point_ev": 0.747}, "mean_of_all_stacks": {"electron_barrier_ev": 0.581, "hole_barrier_ev": 2.89, "percent_with_a_gap": 90.0}, "partly_crystallised": false, "strongest_bragg_peak_of_the_cations": 0.169, "mean_atom_of_the_channel_faces": {"bonds_to_insulator_anions": 1.938, "bonds_to_insulator_cations": 0.0, "bonds_along_the_face": 0.0, "share_with_under_four_bonds": 0.062}, "largest_force_left_ev_angstrom": 0.073, "quench_ps": 15.0, "structure_from_learned_potential": {"lattice_angstrom": [[11.229, 0.0, 0.0], [0.0, 11.229, 0.0], [0.0, 0.0, 32.549]], "sites_fractional": [["Ge", 0.0071, 0.9817, 0.4399], ["Ge", 0.276, 0.2668, 0.4238], ["Ge", 0.0068, 0.4724, 0.4333], ["Ge", 0.28, 0.7735, 0.437], ["Ge", 0.496, 0.9961, 0.4255], ["Ge", 0.7738, 0.2799, 0.4228], ["Ge", 0.4909, 0.4683, 0.4312], ["Ge", 0.7807, 0.786, 0.4319], ["Ge", 0.3792, 0.1243, 0.3823], ["Ge", 0.3814, 0.6246, 0.3923], ["Ge", 0.8863, 0.1168, 0.3918], ["Ge", 0.8856, 0.6252, 0.394], ["Si", 0.1377, 0.3807, 0.3841], ["Si", 0.1367, 0.8763, 0.391], ["Si", 0.6296, 0.383, 0.3821], ["Si", 0.6413, 0.885, 0.3856], ["Si", 0.2477, 0.999, 0.345], ["Si", 0.2565, 0.5088, 0.3453], ["Si", 0.7572, 0.0074, 0.3446], ["Si", 0.7567, 0.5102, 0.3458], ["Ge", 0.0055, 0.2505, 0.3465], ["Ge", 0.0059, 0.7529, 0.3483], ["Ge", 0.5061, 0.2532, 0.3428], ["Ge", 0.5072, 0.7523, 0.3474], ["Ge", 0.1264, 0.1236, 0.3019], ["Ge", 0.3736, 0.3764, 0.3019], ["Ge", 0.1264, 0.6236, 0.3019], ["Ge", 0.3736, 0.8764, 0.3019], ["Ge", 0.6264, 0.1236, 0.3019], ["Ge", 0.8736, 0.3764, 0.3019], ["Ge", 0.6264, 0.6236, 0.3019], ["Ge", 0.8736, 0.8764, 0.3019], ["Ge", 0.0014, 0.9986, 0.2578], ["Ge", 0.2486, 0.2514, 0.2578], ["Ge", 0.0014, 0.4986, 0.2578], ["Ge", 0.2486, 0.7514, 0.2578], ["Ge", 0.5014, 0.9986, 0.2578], ["Ge", 0.7486, 0.2514, 0.2578], ["Ge", 0.5014, 0.4986, 0.2578], ["Ge", 0.7486, 0.7514, 0.2578], ["Ge", 0.3736, 0.1236, 0.2147], ["Ge", 0.3736, 0.6236, 0.2147], ["Ge", 0.8736, 0.1236, 0.2147], ["Ge", 0.8736, 0.6236, 0.2147], ["Si", 0.1264, 0.3764, 0.2147], ["Si", 0.1264, 0.8764, 0.2147], ["Si", 0.6264, 0.3764, 0.2147], ["Si", 0.6264, 0.8764, 0.2147], ["Si", 0.2486, 0.9986, 0.1725], ["Si", 0.2486, 0.4986, 0.1725], ["Si", 0.7486, 0.9986, 0.1725], ["Si", 0.7486, 0.4986, 0.1725], ["Ge", 0.0014, 0.2514, 0.1725], ["Ge", 0.0014, 0.7514, 0.1725], ["Ge", 0.5014, 0.2514, 0.1725], ["Ge", 0.5014, 0.7514, 0.1725], ["Ge", 0.1264, 0.1236, 0.1294], ["Ge", 0.3736, 0.3764, 0.1294], ["Ge", 0.1264, 0.6236, 0.1294], ["Ge", 0.3736, 0.8764, 0.1294], ["Ge", 0.6264, 0.1236, 0.1294], ["Ge", 0.8736, 0.3764, 0.1294], ["Ge", 0.6264, 0.6236, 0.1294], ["Ge", 0.8736, 0.8764, 0.1294], ["Ge", 0.0051, 0.9972, 0.0826], ["Ge", 0.2493, 0.2517, 0.0824], ["Ge", 0.0021, 0.5019, 0.085], ["Ge", 0.255, 0.7459, 0.0844], ["Ge", 0.4952, 0.002, 0.0855], ["Ge", 0.7572, 0.2444, 0.0844], ["Ge", 0.505, 0.4961, 0.0829], ["Ge", 0.7505, 0.7497, 0.0835], ["Ge", 0.3657, 0.1155, 0.0372], ["Ge", 0.3783, 0.6193, 0.0383], ["Ge", 0.8769, 0.1182, 0.037], ["Ge", 0.877, 0.6213, 0.0395], ["Si", 0.1356, 0.3918, 0.0411], ["Si", 0.1356, 0.8711, 0.0412], ["Si", 0.641, 0.3758, 0.0416], ["Si", 0.6253, 0.8841, 0.0448], ["Si", 0.2682, 0.9611, 0.9928], ["Si", 0.2366, 0.5244, 0.9924], ["Si", 0.7215, 0.0114, 0.9982], ["Si", 0.7809, 0.4741, 0.9968], ["Ge", 0.9946, 0.2803, 0.0008], ["Ge", 0.0242, 0.7334, 0.9975], ["Ge", 0.5409, 0.2138, 0.0067], ["Ge", 0.4902, 0.7738, 0.0005], ["O", 0.3011, 0.2077, 0.9106], ["O", 0.7013, 0.2697, 0.4714], ["O", 0.0744, 0.4832, 0.4814], ["Ga", 0.3358, 0.0548, 0.5902], ["O", 0.7271, 0.0232, 0.519], ["O", 0.2013, 0.6245, 0.7626], ["O", 0.0045, 0.4079, 0.5802], ["Ga", 0.1927, 0.6877, 0.5393], ["O", 0.5564, 0.78, 0.8489], ["Ga", 0.8155, 0.6408, 0.7779], ["O", 0.458, 0.4138, 0.5963], ["O", 0.2315, 0.5188, 0.5464], ["O", 0.9619, 0.8655, 0.8755], ["Ti", 0.3333, 0.8994, 0.7206], ["Ga", 0.2053, 0.3408, 0.924], ["Ga", 0.6642, 0.6456, 0.9237], ["O", 0.7398, 0.9828, 0.8879], ["O", 0.9236, 0.0633, 0.929], ["Ga", 0.4491, 0.3529, 0.7274], ["O", 0.323, 0.7873, 0.566], ["O", 0.3867, 0.148, 0.8337], ["Ga", 0.8704, 0.8914, 0.926], ["Ti", 0.3044, 0.0822, 0.8786], ["Ga", 0.9849, 0.1963, 0.6776], ["Ti", 0.7087, 0.8199, 0.6049], ["Ti", 0.5797, 0.5328, 0.6197], ["O", 0.0926, 0.2432, 0.9562], ["Ti", 0.4866, 0.0519, 0.7955], ["Ga", 0.7731, 0.0628, 0.7198], ["O", 0.1574, 0.6659, 0.6017], ["O", 0.1947, 0.9566, 0.7364], ["O", 0.7067, 0.537, 0.9612], ["O", 0.8837, 0.3823, 0.9806], ["N", 0.5976, 0.3342, 0.8217], ["Ga", 0.1635, 0.3429, 0.7726], ["O", 0.2106, 0.9512, 0.6124], ["N", 0.017, 0.6028, 0.6765], ["Ti", 0.6917, 0.8779, 0.8469], ["Ga", 0.7927, 0.629, 0.5585], ["Ga", 0.9056, 0.2095, 0.7977], ["O", 0.6251, 0.9723, 0.6933], ["O", 0.7657, 0.7826, 0.6576], ["Ga", 0.3132, 0.5028, 0.5979], ["Ga", 0.0482, 0.9948, 0.6133], ["O", 0.9857, 0.7946, 0.9509], ["O", 0.3523, 0.6795, 0.8907], ["Ti", 0.3979, 0.528, 0.903], ["O", 0.0613, 0.0057, 0.491], ["Ga", 0.8258, 0.3692, 0.5778], ["Ga", 0.671, 0.8626, 0.5154], ["O", 0.4888, 0.7802, 0.7036], ["Ti", 0.9975, 0.4577, 0.8518], ["N", 0.3727, 0.8649, 0.9743], ["Ga", 0.6744, 0.5249, 0.7227], ["O", 0.0884, 0.3828, 0.888], ["Ga", 0.6614, 0.4064, 0.5069], ["O", 0.3707, 0.0132, 0.683], ["O", 0.0674, 0.2058, 0.7774], ["N", 0.6293, 0.6666, 0.5866], ["Ga", 0.6525, 0.2674, 0.7715], ["O", 0.7691, 0.9059, 0.97], ["O", 0.5174, 0.851, 0.5342], ["Ga", 0.2483, 0.4214, 0.6842], ["Ga", 0.5732, 0.6209, 0.8315], ["N", 0.635, 0.1198, 0.9793], ["Ti", 0.7342, 0.3989, 0.8534], ["O", 0.5016, 0.1197, 0.6067], ["Ga", 0.8993, 0.8592, 0.7733], ["O", 0.2222, 0.7939, 0.8224], ["Ga", 0.0111, 0.9923, 0.8457], ["Ga", 0.176, 0.1186, 0.5091], ["Ga", 0.1054, 0.6899, 0.8036], ["O", 0.7252, 0.1512, 0.6692], ["N", 0.4061, 0.9115, 0.7796], ["O", 0.1921, 0.1883, 0.4597], ["O", 0.5362, 0.7309, 0.947], ["O", 0.8884, 0.3723, 0.4413], ["O", 0.8306, 0.2225, 0.5551], ["O", 0.5489, 0.8689, 0.6187], ["O", 0.0338, 0.6302, 0.85], ["N", 0.2991, 0.4627, 0.9488], ["O", 0.0834, 0.446, 0.8054], ["Ga", 0.6333, 0.1495, 0.5026], ["O", 0.8976, 0.6186, 0.6053], ["Ga", 0.8904, 0.7051, 0.8642], ["O", 0.1396, 0.1694, 0.6981], ["O", 0.844, 0.529, 0.8727], ["O", 0.676, 0.7662, 0.4706], ["O", 0.7497, 0.281, 0.8916], ["O", 0.5307, 0.0673, 0.4712], ["O", 0.3556, 0.2886, 0.6867], ["Ga", 0.81, 0.1324, 0.8917], ["O", 0.3059, 0.0318, 0.5338], ["O", 0.0197, 0.8516, 0.6417], ["O", 0.9126, 0.1242, 0.8466], ["Ga", 0.285, 0.1474, 0.6739], ["N", 0.6856, 0.3674, 0.6178], ["O", 0.1482, 0.2546, 0.5433], ["O", 0.6276, 0.9946, 0.8144], ["O", 0.897, 0.3368, 0.6784], ["N", 0.7873, 0.1813, 0.7598], ["O", 0.4283, 0.6417, 0.8032], ["O", 0.8974, 0.8733, 0.4606], ["O", 0.5772, 0.2733, 0.535], ["O", 0.6882, 0.6835, 0.7404], ["O", 0.7665, 0.7526, 0.9002], ["Ti", 0.4736, 0.7545, 0.5875], ["O", 0.2666, 0.1803, 0.6168], ["Ga", 0.3917, 0.66, 0.6803], ["O", 0.8719, 0.3553, 0.8241], ["N", 0.3388, 0.3695, 0.777], ["Ga", 0.185, 0.796, 0.6349], ["Ga", 0.1325, 0.2766, 0.6018], ["Ga", 0.9184, 0.7192, 0.6509], ["Ga", 0.1058, 0.416, 0.5302], ["Ga", 0.3414, 0.5433, 0.7674], ["N", 0.2484, 0.7616, 0.6876], ["O", 0.5724, 0.5488, 0.886], ["Ga", 0.4314, 0.3216, 0.8249], ["N", 0.7802, 0.4785, 0.5368], ["O", 0.0028, 0.9786, 0.7887], ["N", 0.2638, 0.7549, 0.4906], ["N", 0.9887, 0.7209, 0.7604], ["O", 0.2027, 0.0087, 0.9515], ["Ga", 0.5543, 0.2798, 0.5915], ["O", 0.9667, 0.9867, 0.564], ["O", 0.6322, 0.5704, 0.6695], ["Ga", 0.0766, 0.0667, 0.7435], ["O", 0.737, 0.99, 0.6059], ["N", 0.4178, 0.6246, 0.6224], ["Ti", 0.3772, 0.8072, 0.8246], ["Ga", 0.9635, 0.468, 0.7077], ["O", 0.7814, 0.8993, 0.7362], ["O", 0.1165, 0.4056, 0.7204], ["O", 0.3896, 0.8954, 0.4483], ["O", 0.5682, 0.5029, 0.4758], ["O", 0.5119, 0.1658, 0.7579], ["Ga", 0.9509, 0.8546, 0.5272], ["O", 0.1344, 0.6224, 0.9815], ["O", 0.699, 0.5489, 0.8074], ["Ga", 0.7193, 0.3136, 0.6729], ["O", 0.8368, 0.5068, 0.7405], ["Ga", 0.6141, 0.0451, 0.6424], ["O", 0.3643, 0.4229, 0.8651], ["Ga", 0.0549, 0.5405, 0.6186], ["Ga", 0.3999, 0.8125, 0.9203], ["Ga", 0.3634, 0.8737, 0.5133], ["O", 0.0362, 0.7236, 0.5296], ["Ga", 0.8216, 0.0693, 0.5651], ["O", 0.14, 0.064, 0.8739], ["Ga", 0.081, 0.095, 0.9305], ["N", 0.8077, 0.7807, 0.8164], ["N", 0.62, 0.3659, 0.7215], ["Ti", 0.6534, 0.8126, 0.7043], ["N", 0.3749, 0.516, 0.7099], ["O", 0.02, 0.1587, 0.6226], ["Ga", 0.1128, 0.69, 0.718], ["N", 0.7962, 0.8011, 0.5504], ["N", 0.1884, 0.4238, 0.6296], ["O", 0.3792, 0.9256, 0.878], ["O", 0.9422, 0.0615, 0.7058], ["O", 0.3838, 0.3599, 0.4478]]}, "structure_after_r2scan": {"lattice_angstrom": [[11.229, 0.0, 0.0], [0.0, 11.229, 0.0], [0.0, 0.0, 32.549]], "sites_fractional": [["Ge", 0.9959, 0.9749, 0.4403], ["Ge", 0.2698, 0.2677, 0.4242], ["Ge", 0.9922, 0.4654, 0.434], ["Ge", 0.2656, 0.7651, 0.4359], ["Ge", 0.4816, 0.9881, 0.4268], ["Ge", 0.7649, 0.2735, 0.4245], ["Ge", 0.4856, 0.4676, 0.43], ["Ge", 0.7698, 0.7813, 0.4325], ["Ge", 0.3715, 0.1212, 0.3834], ["Ge", 0.3756, 0.6225, 0.3923], ["Ge", 0.878, 0.1131, 0.393], ["Ge", 0.8779, 0.6214, 0.395], ["Si", 0.1302, 0.3797, 0.3853], ["Si", 0.1285, 0.8729, 0.3911], ["Si", 0.6265, 0.3794, 0.3829], ["Si", 0.6349, 0.8851, 0.387], ["Si", 0.2434, 0.9958, 0.3447], ["Si", 0.2518, 0.5052, 0.3452], ["Si", 0.7527, 0.0041, 0.3446], ["Si", 0.7527, 0.5059, 0.3456], ["Ge", 0.0016, 0.2475, 0.3468], ["Ge", 0.0004, 0.7491, 0.348], ["Ge", 0.5025, 0.2494, 0.3433], ["Ge", 0.504, 0.7503, 0.3475], ["Ge", 0.1264, 0.1236, 0.3019], ["Ge", 0.3736, 0.3764, 0.3019], ["Ge", 0.1264, 0.6236, 0.3019], ["Ge", 0.3736, 0.8764, 0.3019], ["Ge", 0.6264, 0.1236, 0.3019], ["Ge", 0.8736, 0.3764, 0.3019], ["Ge", 0.6264, 0.6236, 0.3019], ["Ge", 0.8736, 0.8764, 0.3019], ["Ge", 0.0014, 0.9986, 0.2578], ["Ge", 0.2486, 0.2514, 0.2578], ["Ge", 0.0014, 0.4986, 0.2578], ["Ge", 0.2486, 0.7514, 0.2578], ["Ge", 0.5014, 0.9986, 0.2578], ["Ge", 0.7486, 0.2514, 0.2578], ["Ge", 0.5014, 0.4986, 0.2578], ["Ge", 0.7486, 0.7514, 0.2578], ["Ge", 0.3736, 0.1236, 0.2147], ["Ge", 0.3736, 0.6236, 0.2147], ["Ge", 0.8736, 0.1236, 0.2147], ["Ge", 0.8736, 0.6236, 0.2147], ["Si", 0.1264, 0.3764, 0.2147], ["Si", 0.1264, 0.8764, 0.2147], ["Si", 0.6264, 0.3764, 0.2147], ["Si", 0.6264, 0.8764, 0.2147], ["Si", 0.2486, 0.9986, 0.1725], ["Si", 0.2486, 0.4986, 0.1725], ["Si", 0.7486, 0.9986, 0.1725], ["Si", 0.7486, 0.4986, 0.1725], ["Ge", 0.0014, 0.2514, 0.1725], ["Ge", 0.0014, 0.7514, 0.1725], ["Ge", 0.5014, 0.2514, 0.1725], ["Ge", 0.5014, 0.7514, 0.1725], ["Ge", 0.1264, 0.1236, 0.1294], ["Ge", 0.3736, 0.3764, 0.1294], ["Ge", 0.1264, 0.6236, 0.1294], ["Ge", 0.3736, 0.8764, 0.1294], ["Ge", 0.6264, 0.1236, 0.1294], ["Ge", 0.8736, 0.3764, 0.1294], ["Ge", 0.6264, 0.6236, 0.1294], ["Ge", 0.8736, 0.8764, 0.1294], ["Ge", 0.0027, 0.9987, 0.0838], ["Ge", 0.2475, 0.2517, 0.083], ["Ge", 0.9981, 0.5041, 0.0854], ["Ge", 0.2532, 0.7463, 0.0848], ["Ge", 0.4912, 0.0037, 0.0857], ["Ge", 0.7547, 0.2444, 0.0849], ["Ge", 0.5019, 0.4974, 0.0839], ["Ge", 0.7469, 0.7507, 0.0843], ["Ge", 0.359, 0.1155, 0.0363], ["Ge", 0.3717, 0.6157, 0.0384], ["Ge", 0.8697, 0.1129, 0.0377], ["Ge", 0.8692, 0.6219, 0.0398], ["Si", 0.1275, 0.3879, 0.0423], ["Si", 0.1286, 0.8704, 0.0427], ["Si", 0.6336, 0.3744, 0.043], ["Si", 0.617, 0.8806, 0.0457], ["Si", 0.2562, 0.9606, 0.994], ["Si", 0.2232, 0.5212, 0.9946], ["Si", 0.7128, 0.0063, 0.9998], ["Si", 0.7702, 0.4724, 0.999], ["Ge", 0.9825, 0.2778, 0.0036], ["Ge", 0.0168, 0.7349, 0.9994], ["Ge", 0.5391, 0.2102, 0.0085], ["Ge", 0.4782, 0.7738, 0.0013], ["O", 0.2744, 0.2019, 0.9109], ["O", 0.6839, 0.2608, 0.4722], ["O", 0.054, 0.4844, 0.4832], ["Ga", 0.3092, 0.0482, 0.5915], ["O", 0.7008, 0.0131, 0.5194], ["O", 0.1685, 0.6176, 0.7641], ["O", 0.9762, 0.3975, 0.581], ["Ga", 0.1682, 0.678, 0.5373], ["O", 0.5286, 0.7708, 0.8514], ["Ga", 0.7858, 0.6328, 0.7787], ["O", 0.4265, 0.404, 0.5988], ["O", 0.2053, 0.5102, 0.5476], ["O", 0.9357, 0.857, 0.876], ["Ti", 0.2983, 0.8912, 0.723], ["Ga", 0.182, 0.3367, 0.9256], ["Ga", 0.643, 0.6341, 0.9246], ["O", 0.712, 0.9754, 0.8899], ["O", 0.9019, 0.0557, 0.93], ["Ga", 0.4176, 0.3506, 0.7276], ["O", 0.2956, 0.7751, 0.5657], ["O", 0.3563, 0.1414, 0.8345], ["Ga", 0.8532, 0.8814, 0.9276], ["Ti", 0.277, 0.0754, 0.8795], ["Ga", 0.9512, 0.1826, 0.677], ["Ti", 0.6792, 0.8092, 0.6055], ["Ti", 0.5497, 0.5226, 0.621], ["O", 0.0735, 0.2365, 0.9579], ["Ti", 0.4559, 0.0429, 0.7972], ["Ga", 0.7393, 0.0549, 0.721], ["O", 0.1329, 0.6535, 0.6039], ["O", 0.1595, 0.9454, 0.7394], ["O", 0.6937, 0.5324, 0.9632], ["O", 0.8735, 0.3806, 0.9832], ["N", 0.5673, 0.3266, 0.8229], ["Ga", 0.1345, 0.3328, 0.7736], ["O", 0.1849, 0.9416, 0.6128], ["N", 0.9858, 0.5939, 0.6776], ["Ti", 0.6622, 0.8716, 0.8493], ["Ga", 0.7644, 0.6181, 0.5589], ["Ga", 0.8752, 0.2, 0.799], ["O", 0.5949, 0.963, 0.6924], ["O", 0.7358, 0.7734, 0.6585], ["Ga", 0.2815, 0.4967, 0.5995], ["Ga", 0.0223, 0.9831, 0.6115], ["O", 0.9757, 0.7957, 0.9528], ["O", 0.3283, 0.6737, 0.8926], ["Ti", 0.3726, 0.522, 0.9041], ["O", 0.0536, 0.0109, 0.4892], ["Ga", 0.7975, 0.3592, 0.5791], ["Ga", 0.6441, 0.8533, 0.5147], ["O", 0.459, 0.7711, 0.7049], ["Ti", 0.9696, 0.4488, 0.8535], ["N", 0.3618, 0.8658, 0.9754], ["Ga", 0.6462, 0.5161, 0.7237], ["O", 0.0599, 0.381, 0.8914], ["Ga", 0.6389, 0.3975, 0.5065], ["O", 0.3362, 0.006, 0.6867], ["O", 0.0376, 0.1963, 0.7789], ["N", 0.6006, 0.6548, 0.5879], ["Ga", 0.62, 0.2585, 0.7725], ["O", 0.755, 0.8977, 0.9718], ["O", 0.4917, 0.8369, 0.5339], ["Ga", 0.2155, 0.4128, 0.6856], ["Ga", 0.5442, 0.6128, 0.8327], ["N", 0.6338, 0.1192, 0.9804], ["Ti", 0.7062, 0.3899, 0.8542], ["O", 0.4724, 0.1124, 0.6077], ["Ga", 0.8642, 0.8522, 0.7748], ["O", 0.1914, 0.7855, 0.8245], ["Ga", 0.9824, 0.9862, 0.847], ["Ga", 0.1644, 0.1195, 0.5086], ["Ga", 0.0736, 0.6851, 0.8046], ["O", 0.6945, 0.1441, 0.6703], ["N", 0.3742, 0.9022, 0.7816], ["O", 0.1857, 0.2093, 0.4642], ["O", 0.5166, 0.7218, 0.9481], ["O", 0.8797, 0.3607, 0.4458], ["O", 0.7971, 0.2104, 0.559], ["O", 0.5192, 0.8578, 0.6179], ["O", 0.0013, 0.6217, 0.8502], ["N", 0.2791, 0.4565, 0.9502], ["O", 0.0595, 0.4336, 0.8084], ["Ga", 0.6102, 0.1428, 0.5026], ["O", 0.8682, 0.61, 0.6062], ["Ga", 0.8603, 0.6985, 0.8643], ["O", 0.1052, 0.1586, 0.699], ["O", 0.813, 0.5195, 0.8735], ["O", 0.6623, 0.7582, 0.4703], ["O", 0.7198, 0.2727, 0.8925], ["O", 0.5034, 0.0576, 0.4742], ["O", 0.3206, 0.2795, 0.6895], ["Ga", 0.7827, 0.1246, 0.8944], ["O", 0.2851, 0.025, 0.5353], ["O", 0.9914, 0.8427, 0.6414], ["O", 0.8838, 0.1173, 0.8486], ["Ga", 0.2514, 0.1391, 0.6751], ["N", 0.6546, 0.3601, 0.6188], ["O", 0.124, 0.2478, 0.5449], ["O", 0.5961, 0.9871, 0.8173], ["O", 0.8659, 0.3258, 0.679], ["N", 0.7547, 0.1708, 0.7621], ["O", 0.3975, 0.6331, 0.8052], ["O", 0.8871, 0.8664, 0.4639], ["O", 0.5516, 0.2661, 0.535], ["O", 0.661, 0.6751, 0.7407], ["O", 0.7448, 0.7444, 0.9027], ["Ti", 0.4456, 0.7427, 0.5867], ["O", 0.2362, 0.171, 0.6184], ["Ga", 0.3604, 0.6527, 0.6813], ["O", 0.8441, 0.3465, 0.8254], ["N", 0.3092, 0.3622, 0.778], ["Ga", 0.1569, 0.7867, 0.6355], ["Ga", 0.1023, 0.2685, 0.6025], ["Ga", 0.8896, 0.711, 0.6512], ["Ga", 0.0812, 0.4069, 0.5303], ["Ga", 0.3083, 0.5366, 0.7692], ["N", 0.2167, 0.7535, 0.6892], ["O", 0.5471, 0.5402, 0.8875], ["Ga", 0.4014, 0.3156, 0.8258], ["N", 0.7543, 0.4677, 0.5383], ["O", 0.9674, 0.9719, 0.7901], ["N", 0.2386, 0.749, 0.4897], ["N", 0.9557, 0.714, 0.7618], ["O", 0.1844, 0.0055, 0.9535], ["Ga", 0.5252, 0.2733, 0.5911], ["O", 0.9392, 0.9731, 0.5625], ["O", 0.6012, 0.561, 0.6707], ["Ga", 0.0427, 0.058, 0.7445], ["O", 0.7087, 0.9788, 0.6065], ["N", 0.3887, 0.6156, 0.6238], ["Ti", 0.3461, 0.7989, 0.8272], ["Ga", 0.9329, 0.4575, 0.7078], ["O", 0.7443, 0.8924, 0.7385], ["O", 0.0849, 0.3979, 0.7222], ["O", 0.3754, 0.8848, 0.4492], ["O", 0.5552, 0.5031, 0.4764], ["O", 0.4842, 0.1527, 0.7594], ["Ga", 0.9188, 0.8382, 0.5267], ["O", 0.1261, 0.6234, 0.9839], ["O", 0.6691, 0.5407, 0.808], ["Ga", 0.6877, 0.306, 0.6734], ["O", 0.8078, 0.4969, 0.7412], ["Ga", 0.5875, 0.0385, 0.6421], ["O", 0.3365, 0.417, 0.8664], ["Ga", 0.0256, 0.5321, 0.6191], ["Ga", 0.3805, 0.8065, 0.9216], ["Ga", 0.3389, 0.8668, 0.5126], ["O", 0.0104, 0.7131, 0.5333], ["Ga", 0.795, 0.0558, 0.565], ["O", 0.1131, 0.0557, 0.8752], ["Ga", 0.0594, 0.088, 0.9323], ["N", 0.7751, 0.7725, 0.8178], ["N", 0.5886, 0.3578, 0.7226], ["Ti", 0.6217, 0.8038, 0.7051], ["N", 0.3419, 0.5093, 0.7113], ["O", 0.9911, 0.1458, 0.6225], ["Ga", 0.0803, 0.6813, 0.719], ["N", 0.7657, 0.7896, 0.5512], ["N", 0.1572, 0.4147, 0.6312], ["O", 0.3517, 0.9179, 0.8786], ["O", 0.9077, 0.0519, 0.7072], ["O", 0.3828, 0.3565, 0.4468]]}, "definitions": "The barrier for holes is the channel's valence edge less the insulator's, and that for electrons is the insulator's conduction edge less the channel's. By our own rule, the glass's valence edge passes over one filled level for every 20 anions, which in oxides usually puts it 0.2 to 0.7 eV under the highest, and with nitrogen can put it further. Its conduction edge passes over up to as many empty levels that are spread over fewer than ten atoms.", "run_times": ["r²SCAN and HSE06 on the channel's crystal in our DFT code (8 atoms): 227 s on 16 vCPUs (AMD EPYC).", "melt, quench and vibrations of the glass with PET-MAD, 6 runs (123 atoms): 2,205 to 3,035 s each on 4 vCPUs (AMD EPYC).", "r²SCAN relaxation of the glass in our DFT code, 6 runs (123 atoms): 176 to 887 s each on 16 vCPUs (AMD EPYC, Intel Xeon).", "levels of the glass in our DFT code, once with HSE06 and twice with dielectric-dependent PBE0, 6 runs (123 atoms): 501 to 968 s each on 16 vCPUs (AMD EPYC, Intel Xeon).", "melt and quench of the insulator on the channel with PET-MAD, 10 runs (250 atoms): 577 to 1,654 s each on 16 vCPUs (AMD EPYC, Intel Xeon).", "r²SCAN relaxation of the stack in our DFT code, 10 runs (250 atoms): 303 to 751 s each on 16 vCPUs (AMD EPYC, Intel Xeon)."]}